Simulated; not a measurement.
{"formula": "Sm4GaSbS9", "space_group": "Aea2", "property": "relaxed structure and ground state", "method": {"name": "r²SCAN0", "program": "our DFT code", "in_general": "The crystal is relaxed with density functional theory in our DFT code, a plane-wave PAW code, using r²SCAN0, a hybrid of r²SCAN with a quarter of exact exchange, with spin. DFT starts from a learned potential's guess (PET-MAD or PET-OMat) where that lies near the starting structure, and from the starting structure too where the guess goes far. A few collinear magnetic orders are tried wherever a moment survives, and the relaxation keeps the starting symmetry unless such an order lowers it. All this is at 0 K, for perfectly ordered crystals, without zero-point energy, spin–orbit coupling, a Hubbard U or long-range dispersion forces. Here r²SCAN relaxes each crystal first and searches its magnetic orders. r²SCAN0 then relaxes it again on a coarser k-mesh, and its energy is corrected to the usual mesh by the change that r²SCAN shows between the two. In HSE06, where we tested it, that leaves an error of about 2 meV per atom in an insulator, and up to 20 in a metal. Where both functionals give a crystal no moments and a gap of over 0.15 eV, and r²SCAN shows that the coarser mesh displaces its structure, that is corrected in the same way.", "caveats": ["Sm's empty 4f level may really lie below the conduction band, and narrow the gap.", "Here k is in the reciprocal axes of the conventional cell. r²SCAN0 is meant for wide gaps. In our tests, those that it put under 5 eV were 0.8 eV too wide on average.", "Holding 4f in the core can leave false steps in formation energy against La and Lu, which keep it in the valence. We haven't measured them in r²SCAN0. A frozen 4f shell overstates the lanthanides' contraction. In our r²SCAN tests against measured cells, insulators' volumes were typically 2% too large with Pr or Nd and 1 to 2% too small with Dy to Tm, against 0.5% too large with Y, La or Lu.", "Our PAW files hold the 4f electrons of Sm in the core, as those of a trivalent ion, so its 4f moments and levels are left out unless a method treats that shell by name."]}, "notes": ["Sm is calculated as trivalent, with its 4f electrons held in the core, so their moment and levels are left out. Its PAW file is pslibrary's, regenerated by Quantum ESPRESSO 7.5's atomic code with an added f projector that was set by agreement with VASP."], "values": {"volume_Å3_per_atom": 22.89, "density_g_per_cm3": 5.23, "formation_energy_eV_per_atom": -1.903, "band_gap_eV": 4.02, "least_direct_gap_eV": 4.06, "magnetic_order_without_4f_moments": "none"}, "structure": {"cell": {"a": 13.658, "b": 14.061, "c": 14.302}, "sites": [["Sm", "8b", 0.1001, 0.1724, 0], ["Sm", "8b", 0.1044, 0.1108, 0.4497], ["Sm", "8b", 0.1833, 0.1665, 0.7177], ["Sm", "8b", 0.1865, 0.391, 0.4904], ["Ga", "8b", 0.0918, 0.3957, 0.2271], ["Sb", "8b", 0.1135, 0.4226, 0.764], ["S", "4a", 0, 0, 0.0073], ["S", "4a", 0, 0, 0.6381], ["S", "8b", 0.0078, 0.1918, 0.8202], ["S", "8b", 0.0692, 0.2532, 0.5748], ["S", "8b", 0.0801, 0.0919, 0.2532], ["S", "8b", 0.1, 0.41, 0.9332], ["S", "8b", 0.1879, 0.3032, 0.1327], ["S", "8b", 0.199, 0.4861, 0.3129], ["S", "8b", 0.2456, 0.2333, 0.3852], ["S", "8b", 0.2476, 0.0581, 0.0701]], "relaxed_in": "r²SCAN0", "starting_structure": "a measured one from the Crystallography Open Database", "before_relaxation": {"space_group": "Aea2", "cell": {"a": 13.64, "b": 13.983, "c": 14.166}, "sites": [["Sm", "8b", 0.101, 0.1722, 0], ["Sm", "8b", 0.1038, 0.1119, 0.4441], ["Sm", "8b", 0.1811, 0.1655, 0.7157], ["Sm", "8b", 0.1855, 0.391, 0.4881], ["Ga", "8b", 0.0925, 0.395, 0.2263], ["Sb", "8b", 0.1131, 0.421, 0.7585], ["S", "4a", 0, 0, 0.0058], ["S", "4a", 0, 0, 0.6374], ["S", "8b", 0.0054, 0.195, 0.8206], ["S", "8b", 0.068, 0.2527, 0.5737], ["S", "8b", 0.0819, 0.0933, 0.2454], ["S", "8b", 0.0998, 0.4109, 0.9306], ["S", "8b", 0.1901, 0.3033, 0.1315], ["S", "8b", 0.1982, 0.4878, 0.3125], ["S", "8b", 0.2464, 0.2344, 0.3826], ["S", "8b", 0.2498, 0.0571, 0.0682]]}}, "measured": ["Measured at an unlisted temperature: a = 13.640 Å, b = 13.983 Å and c = 14.166 Å (Chen et al., Journal of the American Chemical Society, 2011; COD 4105840). The relaxed volume is 1.7% larger. In the measured cell, the relaxed fractional coordinates put every atom within 0.09 Å of its measured place."], "notes_on_the_results": {"notes": ["Relaxed Sm₄GaSbS₉: space group Aea2, 60 atoms in the primitive cell, 22.89 Å³ per atom, 5.23 g/cm³", "Neighbours: Sm1 has 7 S (6 at 2.75 to 2.90 and 1 at 3.47 Å) [1 more S at 3.80 Å]. Sm2 has 7 S (6 at 2.73 to 2.84 and 1 at 3.42 Å) [2 more S at 3.67 to 3.76 Å]. Sm3 has 8 S (6 at 2.75 to 2.89 and 2 at 3.44 to 3.61 Å). Sm4 has 7 S at 2.74 to 3.04 Å [1 more S at 3.78 Å]. Ga has 4 S (1 at 2.27, 2 at 2.29 and 1 at 2.31 Å) [GaS₄ tetrahedron, angles 105 to 112°]. Sb has 4 S (2 at 2.43, 1 at 2.66 and 1 at 2.80 Å) [SbS₄, all to one side, with angles of 81 to 162°]. S1 has 4 Sm (2 at 2.79 and 2 at 2.98 Å). S2 has 2 Ga at 2.31 Å (113° apart) and 4 Sm (2 at 3.42 and 2 at 3.61 Å). S3 has 1 Ga at 2.27 Å and 2 Sm at 2.83 and 2.88 Å. S4, S9 and S10 have 4 Sm at 2.73 to 2.85 Å. S5 has 2 Sb at 2.43 and 2.66 Å and 2 Sm at 2.84 and 3.44 Å. S6 has 1 Sb at 2.43 Å and 4 Sm (3 at 2.82 to 3.04 and 1 at 3.47 Å). S7 has 1 Ga at 2.29 Å and 3 Sm (1 at 2.88, 1 at 2.90 and 1 at 2.93 Å). S8 has 1 Ga at 2.29 Å, 1 Sb at 2.80 Å and 2 Sm at 2.87 and 2.89 Å. The shortest Sm–Sb distance is 3.75 Å, Sb–Sb 3.79 Å, Ga–Ga 3.86 Å and Sm–Ga 3.86 Å.", "Formation energy: −1.903 eV per atom, from rhombohedral Sm (space group R-3m, with weak ferrimagnetic 5d moments in r²SCAN0), α-Ga (space group Cmce), rhombohedral Sb (space group R-3m) and orthorhombic S₈ (space group Fddd).", "Holding 4f in the core can leave false steps in formation energy against La and Lu, which keep it in the valence. We haven't measured them in r²SCAN0. A frozen 4f shell overstates the lanthanides' contraction. In our r²SCAN tests against measured cells, insulators' volumes were typically 2% too large with Pr or Nd and 1 to 2% too small with Dy to Tm, against 0.5% too large with Y, La or Lu. Sm's empty 4f level may really lie below the conduction band, and narrow the gap.", "Magnetism: no moments. Sm's 4f moment is left out, since its 4f electrons are held in the core.", "r²SCAN had relaxed the crystal to 23.04 Å³ per atom.", "Band gap (r²SCAN0): 4.02 eV, indirect, from a point near k = (0.33, 0, 0) to Γ. At their nearest, the two edges' k-points lie 0.15 Å⁻¹ apart. The least direct gap is 4.06 eV, at a point near k = (0.23, 0, 0). On this structure r²SCAN's gap is 2.59 eV, and its least direct gap is 2.62 eV. Here k is in the reciprocal axes of the conventional cell. r²SCAN0 is meant for wide gaps. In our tests, those that it put under 5 eV were 0.8 eV too wide on average."]}, "run_times": {"this_calculation": ["The learned potential PET-OMat, first guess at the structure, which DFT may not use (60 atoms): 10 s on 4 vCPUs (AMD EPYC).", "Our DFT code, r²SCAN single point, 3 runs (60 atoms): from 42 s (32 k-points) to 50 s (8 k-points, spin-polarised) on 16 vCPUs, summing to 2.4 min.", "Our DFT code, r²SCAN single point (60 atoms, 4 k-points): 20 s on 4 vCPUs (AMD EPYC).", "Our DFT code, r²SCAN relaxation (60 atoms, 8 k-points, 7 steps): 64 s on 16 vCPUs (AMD EPYC).", "Our DFT code, r²SCAN0 relaxation (60 atoms, 4 k-points, 6 steps): 27 min on 32 vCPUs (AMD EPYC).", "Our DFT code, r²SCAN single point with band energies, 5 runs (60 atoms, 8 k-points): from 30 s (bands at 8 k-points) to 85 s (bands at 27 k-points) on 16 vCPUs, summing to 5.8 min.", "Our DFT code, r²SCAN0 single point with band energies (60 atoms, 4 k-points, bands at 4 k-points): 26 min on 32 vCPUs (Intel Xeon).", "Together these used 31 vCPU-hours."]}}